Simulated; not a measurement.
{"formula": "C4H3BF2LiNO4", "space_group": "Pnma", "property": "band gap", "method": {"name": "HSE06, without phonons or spin–orbit coupling, but for the values that name the coupling", "program": "dft", "known_error": "In our tests on crystals other than halides to which it gave 4 to 6 eV, HSE06 missed 14 measured band gaps by 0.4 eV on average, nearly always too narrow, and 28 edges of absorption by as much, either way."}, "notes": ["HSE06's band edges were sought on its k-mesh, at points where the ground state's bands lie at or near their edges, and where its own levels pointed to a narrower gap. So a place that symmetry doesn't fix is usually taken from those bands, and is only rough.", "Coordinates of k are in the reciprocal axes of the conventional cell."], "values": {"band_gap_eV": 5.69, "gap_type": "indirect", "valence_top_at": "near k = (0.38, 0.49, 0.06)", "conduction_bottom_at": "zone-boundary point k = (0.5, 0, 0)", "least_direct_gap_eV": 5.77, "least_direct_gap_at": "near k = (0.42, 0.46, 0.02)", "band_gap_with_spin_orbit_eV": 5.69}, "structure": {"cell": {"a": 7.944, "b": 6.077, "c": 14.473}, "sites": [["Li", "4c", 0.0383, 0.25, 0.0291], ["B", "4c", 0.0824, 0.25, 0.6923], ["C", "4c", 0.1027, 0.25, 0.4158], ["C", "4c", 0.4224, 0.25, 0.0755], ["C", "8d", 0.0653, 0.1246, 0.8413], ["O", "8d", 0.0558, 0.0181, 0.9124], ["O", "8d", 0.0759, 0.0541, 0.7573], ["N", "4c", 0.2785, 0.25, 0.0664], ["H", "4c", 0.1378, 0.25, 0.3429], ["H", "8d", 0.1538, 0.1037, 0.4491], ["F", "4c", 0.2298, 0.25, 0.6436], ["F", "4c", 0.4426, 0.25, 0.8635]], "relaxed_in": "r²SCAN+rVV10", "starting_structure": "a measured one from the Crystallography Open Database"}, "ground_state": {"method": "r²SCAN+rVV10", "program": "dft", "energy_above_hull_meV_per_atom": 183, "band_gap_eV": 4.32, "magnetic_order": "none"}, "notes_on_the_results": {"notes": ["Spin–orbit coupling doesn't change the gap in r²SCAN on this structure, and so is taken not to change HSE06's.", "The remaining notes are on the crystal's structure and ground state.", "Its volume ends 5% smaller than in the measured structure from which it began. The calculation leaves out thermal and zero-point expansion."]}, "run_times": {"this_property": ["HSE06 single point with band energies (64 atoms, 8 k-points, bands at 6 k-points): 47 s on 16 vCPUs (AMD EPYC).", "r²SCAN single point, 2 runs (64 atoms): 10 s (18 k-points) and 18 s (60 k-points) on 16 vCPUs (AMD EPYC).", "r²SCAN single point with band energies, 3 runs (64 atoms, 18 k-points): from 13 s (bands at 19 k-points) to 21 s (bands at 38 k-points) on 16 vCPUs (AMD EPYC), summing to 52 s.", "r²SCAN+SOC single point with band energies (64 atoms, 18 k-points, with a search for the band edges over many further k-points): 48 s on 16 vCPUs (AMD EPYC).", "Together these used 47 vCPU-minutes.", "Of these, the runs added for a study of the band edges with spin–orbit coupling (methods run: r²SCAN, r²SCAN+SOC) used 34 vCPU-minutes.", "A calculation may also rest on runs that weren't added for it."]}}